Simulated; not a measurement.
{"formula": "Pt3Au", "space_group": "R-3m", "property": "Mössbauer parameters", "of": {"nucleus": "197Au"}, "method": {"name": "r²SCAN", "program": "dft", "known_error": "Those of linear gold(I) were 11 to 38% too small, and those of square-planar gold(III) up to 1.9 mm/s off, most of all where the measured one is near zero."}, "notes": ["Spin–orbit coupling is left out, which can move the gradients at and beside Pt and Au. In our tests it moved some heavy elements' by next to nothing, and Bi's in Bi₂Se₃ by over half."], "values": {"sites": {"Au": {"isomer_shift_mm_per_s": null, "quadrupole_splitting_mm_per_s": -0.14, "Vzz_1e21_V_per_m2": -1.29, "asymmetry": 0, "Vzz_axis": "along c"}}}, "structure": {"cell": {"a": 2.796, "c": 27.986}, "sites": [["Pt", "3a", 0, 0, 0], ["Pt", "6c", 0, 0, 0.2517], ["Au", "3b", 0, 0, 0.5]], "relaxed_in": "r²SCAN", "starting_structure": "a calculated one from the Alexandria database"}, "ground_state": {"method": "r²SCAN", "program": "dft", "energy_above_hull_meV_per_atom": 30, "magnetic_order": "none"}, "notes_on_the_results": {"notes": ["The parameters are for atoms at rest. Velocities are for the γ ray of 77.3 keV. The splitting has the sign of eQVzz, for the ground level's tabulated quadrupole moment Q of +547 mb (Stone, IAEA, INDC(NDS)-0833, 2021).", "At Au the isomer shift comes out as −0.68 mm/s.", "By Löwdin's projections in the DFT code, Au's d orbitals hold 9.72 electrons, and dxy + dx²−y² − (dxz + dyz)/2 − dz² is +0.02, with z along the axis of Vzz. These counts move charge from anions to cations, so they compare only between sites with like neighbours, and to about 0.03 electron. A positive imbalance makes Vzz more positive, but uneven p orbitals, which aren't counted, often outweigh it.", "The isomer shift is against a source in Pt, from the density at the nucleus by a straight line that is fitted to the measured shifts of 12 sites. It misses those by nearly a fifth of their range, so the shift isn't given as a value."]}, "run_times": {"this_property": ["r²SCAN single point with electric field gradients (4 atoms, 16,000 k-points): 4.5 min on 4 vCPUs (Intel Xeon).", "r²SCAN single point with electric field gradients on a coarser k-mesh as a check (4 atoms, 6,912 k-points): 45 s on 4 vCPUs (Intel Xeon).", "r²SCAN single point (4 atoms, 3,456 k-points): 28 s on 4 vCPUs (AMD EPYC).", "Together these used 23 vCPU-minutes."]}}